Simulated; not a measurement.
{"series": "Permittivity and gap: rutile TiO₂ with 1 Al for Ti and 1 Ta for Ti in 8 formula units, in the lowest arrangement found, as a (001) film under biaxial strain", "what_changes": "the strain", "about": "These values are gathered from the members' own records, and the series may have further members that aren't given here. A pair of members is compared in the methods that have both. The methods disagree on it if two put it in opposite orders, each by more than any stated margin, and it's otherwise too close to tell if one is within that margin. Signs are counted likewise. A percentage is null where the mean size is within the margin. Agreement between methods doesn't show that they're right.", "quantities": [{"quantity": "1000 over the static permittivity normal to the film", "methods_and_checks": ["DFT in VASP at 0 K, in small ordered cells, from structures that the learned potential PET-MAD proposed. Each functional has its own relaxations. A ferroelectric cell's permittivity is that of one frozen domain. So a dopant or strain that makes it more polar can lower it here, and yet raise it at room temperature, by bringing the Curie point nearer. No such permittivity has a check against measurements. Of the checks against measurements that bear on such cells, r²SCAN+rVV10 passed 1 and missed 4, as the members' records say. It missed the check of changes with doping and alloying. A doped cell is one arrangement in one shape of cell, either of which can decide the sign of a change. Undoped rutile TiO₂ is much too soft here. Its permittivity in r²SCAN+rVV10 is about 270 along a and 440 along c, against a measured 90 and 167 at room temperature, and 115 and 251 at 4 K (Samara and Peercy). So it probably turns polar too readily with strain or dopants. In PBEsol even the stress-free crystal distorts, by its vibration at (½, ½, ¼), which the real one doesn't."], "agreement": {"margin": 0.3, "all methods": {"on_each_pair's_order": {"agree": 2, "disagree": 0, "too_close_to_tell": 1}}, "LDA against r²SCAN+rVV10": {"on_each_pair's_order": {"agree": 2, "disagree": 0, "too_close_to_tell": 1}, "mean_difference": -0.233, "mean_absolute_difference_as_percent_of_the_mean_size": 2.7}}}, {"quantity": "1000 over the mean static permittivity", "methods_and_checks": ["DFT in VASP at 0 K, in small ordered cells, from structures that the learned potential PET-MAD proposed. Each functional has its own relaxations. A ferroelectric cell's permittivity is that of one frozen domain. So a dopant or strain that makes it more polar can lower it here, and yet raise it at room temperature, by bringing the Curie point nearer. No such permittivity has a check against measurements. Of the checks against measurements that bear on such cells, r²SCAN+rVV10 passed 1 and missed 4, as the members' records say. It missed the check of changes with doping and alloying. A doped cell is one arrangement in one shape of cell, either of which can decide the sign of a change. Undoped rutile TiO₂ is much too soft here. Its permittivity in r²SCAN+rVV10 is about 270 along a and 440 along c, against a measured 90 and 167 at room temperature, and 115 and 251 at 4 K (Samara and Peercy). So it probably turns polar too readily with strain or dopants. In PBEsol even the stress-free crystal distorts, by its vibration at (½, ½, ¼), which the real one doesn't."]}, {"quantity": "the permittivity between fields of ±1 MV/cm normal to the film", "methods_and_checks": ["DFT in VASP at 0 K, in small ordered cells, from structures that the learned potential PET-MAD proposed. Each functional has its own relaxations. Of the checks against measurements that bear on such cells, r²SCAN+rVV10 passed none and missed 1, as the members' records say. A doped cell is one arrangement in one shape of cell, either of which can decide the sign of a change."], "agreement": {"margin": 2.8, "all methods": {"on_each_pair's_order": {"agree": 2, "disagree": 0, "too_close_to_tell": 1}}, "LDA against r²SCAN+rVV10": {"on_each_pair's_order": {"agree": 2, "disagree": 0, "too_close_to_tell": 1}, "mean_difference": 1.73, "mean_absolute_difference_as_percent_of_the_mean_size": 2.7}}}, {"quantity": "the gap, in eV", "methods_and_checks": ["DFT in VASP at 0 K, in small ordered cells, from structures that the learned potential PET-MAD proposed. Each functional has its own relaxations, but for the hybrids and any G₀W₀, which are on the r²SCAN+rVV10 structures. Of the checks against measurements that bear on such cells, HSE06 passed 1 and missed none, as the members' records say. A doped cell is one arrangement in one shape of cell, either of which can decide the sign of a change."], "agreement": {"margin": 0.02, "all methods": {"on_each_pair's_order": {"agree": 0, "disagree": 1, "too_close_to_tell": 2}}, "LDA against r²SCAN+rVV10": {"on_each_pair's_order": {"agree": 2, "disagree": 0, "too_close_to_tell": 1}, "mean_difference": -0.41, "mean_absolute_difference_as_percent_of_the_mean_size": 17.2}, "HSE06 against r²SCAN+rVV10": {"on_each_pair's_order": {"agree": 1, "disagree": 0, "too_close_to_tell": 2}, "mean_difference": 1.2, "mean_absolute_difference_as_percent_of_the_mean_size": 50.4}, "dielectric-dependent hybrid against r²SCAN+rVV10": {"on_each_pair's_order": {"agree": 1, "disagree": 0, "too_close_to_tell": 2}, "mean_difference": 0.983, "mean_absolute_difference_as_percent_of_the_mean_size": 41.3}}}]}